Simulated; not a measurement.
{"property": "capture of carriers at a defect's level", "host": "monoclinic HfO₂", "formula": "HfO2", "space_group": "P2_1/c", "defect": "N on a site of O next to Zr on a site of Hf", "symbol": "N_O–Zr_Hf", "level": "(0/-1)", "lies_on": "site 2 of O's 2 kinds (3 Hf at a mean 2.08 Å in the crystal)", "method": "Every value is calculated by DFT, and not measured, in our plane-wave PAW DFT code. Each is under its method's name: the screened hybrid HSE06; DD-r²SCAN, which is r²SCAN with a share of 1/ε∞ = 0.22 of unscreened exact exchange; the middle-range hybrid HISS; or plain r²SCAN, whose gap is too narrow. The cell has 144 sites, on r²SCAN's lattice, with one mean-value k-point and smooth cutoffs centred on 510 eV (HSE06 and HISS) and 540 eV (DD-r²SCAN and r²SCAN). Each charge's start came from a search of many sites, shapes and spins in r²SCAN and HSE06, on an earlier build. HSE06 relaxed those starts. To find two states that a downhill path joins, one charge's structure is then given the other charge and relaxed. Each method relaxed both states at those spins, and followed each along the line through the minima, with closed shells kept unpolarised. Lower electronic states were searched for at both minima's structures, and not at the other points. The points take a looser SCF tolerance than the default, which moved a test's energy by under 0.2 meV. Where the carrier leaves its orbital on the defect, the difference of the two curves is extended as a straight line. Levels have Kumagai and Oba's correction (Phys. Rev. B 89, 195205), and count from that method's own band edges. The ions beyond the cell are added, as a second vibration that a point charge displaces, to the relaxation energies, Huang–Rhys factors, light, barriers and cross-sections. Cross-sections follow Alkauskas, Yan and Van de Walle (Phys. Rev. B 90, 075202), on each method's anharmonic curves. All take HSE06's electron–phonon coupling with the bands within 26 meV of the edge, uncorrected for the cell's charge, and a point charge's Sommerfeld factor at HSE06's harmonic mean mass. That analysis is by our own code. There is no spin–orbit coupling, dispersion term, vibrational entropy or narrowing of the gap by vibrations.", "lab_check": {"result": "This kind missed most of the marks that were set before it was compared with measurements. Only its levels passed. The figures are HSE06's, mostly for Si, Ge and GaN, and no gate oxide or silicon nitride was checked.", "levels": "Passed in HSE06 and DD-r²SCAN, and missed in the other two. 55 of 57 were found, and missed by 0.13 eV on average (10% of the gap), and by up to 0.67. DD-r²SCAN's missed by 0.13, HISS's by 0.18 and r²SCAN's by 0.28. Differences within a host missed by 0.14 eV, which is 90% of their mean size, though those over 0.2 eV had the right sign in 93% of pairs. The only three in oxides (Ga₂O₃ and ZnO) were all about 0.4 eV too shallow (34 to 71% of their depth). HSE06's gaps of GaN and AlN are 8% too narrow, and the other hybrids' 5 to 16% too wide. Oxides' gaps may be further off.", "relaxation_energies": "Missed. 20 were too large by 0.17 eV on average (53% of the measured mean), as an offset and not a factor, and the other hybrids' were larger still. In GaN about 0.07 eV of that comes from how the measured ones are defined. Changes within a host were good to 28%, and those over 0.1 eV had the right sign in 96% of pairs. Ten phonon energies were 37% too low, largely as they leave out the ions beyond the cell.", "light": "Missed. All 16 energies were too low, by 0.45 eV on average (17%; DD-r²SCAN's missed by 12% and HISS's by 11%) and by up to 1.3 in ZnO, though changes over 0.2 eV within a host all had the right sign. Ten widths in GaN were within 11% on average, but their order was unreliable.", "cross_sections": "Missed badly. 30 of 44 got a value. The 16 that release under three times their relaxation energy were off by a median factor of 10, and by up to 10⁵. The other 14 were off by a median factor of about 6,000, and by up to 10¹⁰ or more, nearly all too low, as were all 7 at attractive centres.", "barriers": "Missed. The cross-sections' own had a value for only 11, which missed by 0.02 eV on average, or as much as their size. Of the 16 classical barriers on the curves, 8 were under 0.1 eV, and the rest were 0.12 to 2.3 eV. So a high barrier or a small cross-section here doesn't show that the real capture is slow."}, "known_error": "A random sample, of 69 levels of 25 defects, was repeated in HSE06 in a cell about twice as large, at one k-point. In gaps over 2 eV the levels moved by 0.3% of the gap on average, the relaxation energies by 1.5% of their mean and the barriers by 5% of theirs. In narrower gaps those were 1.3%, 7% and 27%, the last mostly in a few cases. Cross-sections typically moved under twofold, but at worst by over 10⁵ (in Ge). By the later, fuller set of those repeats, about one in nine distances between the minima, and one in seven Huang–Rhys factors, moved by 10% or more. Searching 26 crossings in all coordinates changed their barriers by about 20% of their mean, and lowered 5 by over 0.1 eV. In a small cell, VASP's HSE06 repeated 172 sums of the two relaxation energies to 0.3% of their mean in the wider gaps, and to 0.5% in the narrower. In one more it ended in another electronic state, and was 55% higher. A barrier that rests on an extended curve is rough. Searching 61 defects again, with three times the random moves, found a lower state at 7 of their 183 stable charges (4%).", "definitions": "Q is the mass-weighted distance along the straight line from the higher charge's minimum (x = 0) to the lower's (x = 1). A charge's relaxation energy is its energy at the other's structure above its own minimum. Its phonon energy is from the cell's curvature along Q about that minimum, and its Huang–Rhys factor counts the phonons in its relaxation. A barrier on the curves is the least classical energy at which the two states meet, with the carrier at its band's edge. Tunnelling or a crossing off the line can make a real activation energy far lower, and a repulsive centre's field adds to it. Marcus's is (released − λ)²/4λ, for the mean relaxation energy λ, where the two are within twofold. A capture is inverted if it releases more than the final charge's relaxation energy. Light's energies are vertical ones, between the level and that band's edge. They're given where they lie in the gap and both charges keep the carrier on the defect, and don't show that it glows. A width is at half height, for a Gaussian. It takes one vibration along the line for all those in the cell, and so is narrower than they would give wherever soft and stiff ones both take part. A cross-section is for direct capture by many phonons alone, into one final structure, and is the coefficient over √(3kT/m), with the density-of-states mass. It leaves out capture through excited or hydrogen-like states, other vibrations, Auger capture and light, so a real one can be far larger. The carrier is taken to be in its band, though many oxides trap holes by themselves. A host's atom between the sites, with an empty site beside it, has sometimes just swung aside by about 1 Å, with its bonds whole. A small v is a vacancy.", "notes_with_values_in_HSE06_unless_they_name_another_method": ["In this host HSE06 traps a hole with no defect, about 0.11 eV from its band's edge. So a defect binds one only by as much as its level is deeper than that.", "Some of these results are doubtful; see the notes after them."], "band_gap_eV": {"HSE06": 5.72, "DD-r²SCAN": 6.58, "HISS": 6.58, "r²SCAN": 4.59}, "level_above_valence_band_eV": {"HSE06": 2.12, "DD-r²SCAN": 2.66, "HISS": 2.82, "r²SCAN": 1.39}, "distance_between_the_minima_u½Å": {"HSE06": 2.66, "DD-r²SCAN": 2.71, "HISS": 2.74, "r²SCAN": 2.58}, "longest_move_of_an_atom_Å": {"HSE06": 0.13, "DD-r²SCAN": 0.13, "HISS": 0.13, "r²SCAN": 0.12}, "part_of_each_relaxation_energy_from_ions_beyond_the_cell_eV": 0.28, "states": [{"charge": 0, "net_spin_μB": 1, "structure_in_HSE06": "One N lies on a 3-fold site of O, with 2 Hf at 2.10 Å, 1 Zr at 2.19 Å and 2 O at 2.59 to 2.62 Å. One Zr lies on a 7-fold site of Hf, with 6 O at 2.03 to 2.25 Å and 1 N at 2.19 Å. Those two atoms are 2.19 Å apart.", "relaxation_energy_eV": {"HSE06": 1.17, "DD-r²SCAN": 1.22, "HISS": 1.29, "r²SCAN": 1.03}, "phonon_energy_meV": {"HSE06": 32, "DD-r²SCAN": 32, "HISS": 33, "r²SCAN": 31}, "Huang_Rhys_factor": {"HSE06": 31.0, "DD-r²SCAN": 33.0, "HISS": 34.0, "r²SCAN": 28.0}}, {"charge": -1, "net_spin_μB": 0, "structure_in_HSE06": "One N lies on a 3-fold site of O, with 2 Hf at 1.99 to 2.01 Å and 1 Zr at 2.06 Å. One Zr lies on a 7-fold site of Hf, with 6 O at 2.05 to 2.31 Å and 1 N at 2.06 Å. Those two atoms are 2.06 Å apart.", "relaxation_energy_eV": {"HSE06": 1.18, "DD-r²SCAN": 1.22, "HISS": 1.27, "r²SCAN": 1.09}, "phonon_energy_meV": {"HSE06": 34, "DD-r²SCAN": 34, "HISS": 34, "r²SCAN": 33}, "Huang_Rhys_factor": {"HSE06": 30.0, "DD-r²SCAN": 31.0, "HISS": 32.0, "r²SCAN": 28.0}}], "electron_capture": {"reaction": "N_O–Zr_Hf(0) + e⁻ → N_O–Zr_Hf(-1)", "centre": "neutral", "energy_released_eV": {"HSE06": 3.6, "DD-r²SCAN": 3.92, "HISS": 3.75, "r²SCAN": 3.2}, "Marcus's_barrier_eV": {"HSE06": 1.25, "DD-r²SCAN": 1.49, "HISS": 1.19, "r²SCAN": 1.08}, "emitted_light_eV": {"HSE06": 2.41, "DD-r²SCAN": 2.7, "HISS": 2.48, "r²SCAN": 2.11}, "its_width_at_0_K_eV": {"HSE06": 0.53, "DD-r²SCAN": 0.54, "HISS": 0.55, "r²SCAN": 0.52}, "absorbed_light_that_frees_the_carrier_eV": {"HSE06": 4.76, "DD-r²SCAN": 5.14, "HISS": 5.04, "r²SCAN": 4.23}, "doubts_on_the_cross_section": "In HSE06 the capture releases over three times its relaxation energy, where one vibration gives far too little, and other routes usually take over.", "direct_multiphonon_cross_section_at_300_K_cm²": {"HSE06": "under 1e-24", "DD-r²SCAN": "under 1e-24", "HISS": "under 1e-24", "r²SCAN": "under 1e-24"}, "in_HSE06": {"coupling_eV_per_u½Å": 0.0064, "coupling_taken_at": "N_O–Zr_Hf(-1)", "Sommerfeld_factor_at_300_K": 1.0}}, "hole_capture": {"reaction": "N_O–Zr_Hf(-1) + h⁺ → N_O–Zr_Hf(0)", "centre": "attractive", "energy_released_eV": {"HSE06": 2.12, "DD-r²SCAN": 2.66, "HISS": 2.82, "r²SCAN": 1.39}, "barrier_rests_on_an_extended_curve_in": "DD-r²SCAN and r²SCAN", "barrier_on_the_curves_eV": {"r²SCAN": 0.04}, "Marcus's_barrier_eV": {"HSE06": 0.19, "DD-r²SCAN": 0.42, "HISS": 0.46, "r²SCAN": 0.02}, "emitted_light_eV": {"HSE06": 0.96, "DD-r²SCAN": 1.44, "HISS": 1.53, "r²SCAN": 0.36}, "its_width_at_0_K_eV": {"HSE06": 0.53, "DD-r²SCAN": 0.55, "HISS": 0.56}, "absorbed_light_that_frees_the_carrier_eV": {"HSE06": 3.31, "DD-r²SCAN": 3.88, "HISS": 4.09, "r²SCAN": 2.48}, "doubts_on_the_cross_section": "An attractive centre often captures much faster through its hydrogen-like states. A value over 1.4e-14 cm² passes what s-wave scattering allows at 300 K, so it only shows that the capture is very fast.", "direct_multiphonon_cross_section_at_300_K_cm²": {"HSE06": 2.7e-15, "DD-r²SCAN": 1.2e-17, "HISS": 7.3e-18, "r²SCAN": 2e-13}, "its_range_among_the_hybrids_in_decades": 2.6, "in_HSE06": {"coupling_eV_per_u½Å": 0.035, "coupling_taken_at": "N_O–Zr_Hf(0)", "Sommerfeld_factor_at_300_K": 15.0, "coefficient_at_300_K_cm³_per_s": 1.8e-08, "cross_section_cm²": {"150 K": 1.8e-15, "450 K": 4.9e-15}, "its_activation_energy_near_300_K_eV": 0.03}}, "agreement_between_methods": {"the_level_lies": {"in the gap's lower half": "HSE06, DD-r²SCAN, HISS and r²SCAN"}, "the_lower_barrier_on_the_curves_is": {"the hole's": "HSE06, DD-r²SCAN, HISS and r²SCAN"}, "the_electron's_capture_is": {"inverted": "HSE06, DD-r²SCAN, HISS and r²SCAN"}, "the_hole's_capture_is": {"inverted": "HSE06, DD-r²SCAN, HISS and r²SCAN"}, "range_of_λ_among_the_hybrids_as_percent_of_its_mean": 9}, "atoms_in_HSE06": {"orbital_that_takes_the_carrier": "By Löwdin's projections at x = 0.5 and one k-point, which can make like atoms differ, it has 63% on N1 (mostly p), 7% on Hf2 (mostly d) and 5% on Hf1 (mostly d), and 1% on the half of the atoms that is furthest from the defect.", "bonds_and_near_distances_that_change_most_Å_from_0_to_-1": ["N1–Zr1 2.190 → 2.057", "O9–Hf2 2.213 → 2.326", "Hf2–N1 2.104 → 1.993", "Hf1–O7 2.216 → 2.310", "Hf1–O8 2.150 → 2.242", "Hf1–N1 2.102 → 2.012"], "columns": "atom | place at x = 0, in Å from the defect's middle | move to x = 1, in Å | moments at x = 0 and 1, in μB | Bader charges likewise", "nearest_atoms": ["Zr1 | -0.38 0.33 -0.97 | 0.02 -0.04 0.08 | 0.02 0.00 | 2.69 2.65", "O1 | 0.79 -1.19 -1.65 | 0.02 0.01 -0.07 | 0.03 0.00 | -1.34 -1.36", "Hf1 | 2.13 0.80 1.22 | -0.11 -0.06 -0.01 | 0.03 0.00 | 2.72 2.69", "O3 | -1.05 1.82 -2.38 | 0.00 0.00 0.00 | 0.00 0.00 | -1.41 -1.41", "O4 | -1.99 -0.80 0.03 | -0.06 0.00 -0.01 | 0.01 0.00 | -1.40 -1.41", "O5 | -1.52 -0.71 -2.60 | -0.01 -0.02 0.00 | 0.00 0.00 | -1.41 -1.41", "O6 | -1.47 1.87 0.25 | -0.03 0.04 -0.01 | 0.01 0.00 | -1.40 -1.41", "O7 | 3.22 1.82 2.85 | -0.01 -0.01 0.01 | 0.00 0.00 | -1.41 -1.41", "O8 | 3.68 1.90 0.22 | -0.01 -0.01 0.00 | 0.00 0.00 | -1.41 -1.42", "O9 | -1.93 -3.41 2.87 | -0.01 -0.01 0.00 | 0.00 0.00 | -1.41 -1.41"]}, "curves_in_HSE06": {"columns": "x | Q in u½Å | the cell's energy in eV above its own minimum, of N_O–Zr_Hf(0) | of N_O–Zr_Hf(-1). Brackets mark a point that the curve leaves out, as one charge's electrons are changing their state there or before it, and a dash one that wasn't obtained.", "points": ["-1.76 | -4.69 | 2.599 | 6.182", "-1.29 | -3.43 | 1.397 | 4.352", "-0.84 | -2.23 | 0.596 | 2.880", "-0.40 | -1.07 | 0.137 | 1.715", "0.00 | 0.00 | 0.000 | 0.897", "0.25 | 0.67 | 0.054 | 0.513", "0.50 | 1.33 | 0.219 | 0.232", "0.75 | 2.00 | 0.496 | 0.059", "1.00 | 2.66 | 0.884 | 0.000", "1.39 | 3.69 | 1.695 | 0.148", "1.78 | 4.73 | (2.555) | 0.611", "2.16 | 5.75 | – | 1.413", "2.55 | 6.80 | – | 2.616"]}, "host_crystal": {"primitive_cell_Å": ["5.1136 0.0000 -0.0068", "0.0000 5.1816 0.0000", "-0.8647 0.0000 5.2237"], "supercell_matrix": [[-1, 2, -1], [1, 2, 1], [2, -1, -1]], "nearest_image_Å": 12.4, "means_over_directions_in_r²SCAN": {"optical_permittivity": 4.55, "static_permittivity": 17.6, "mean_longitudinal_optical_phonon_meV": 83}, "masses_of_one_band_and_valley_in_HSE06": {"electron": {"density_of_states": 1.6, "harmonic_mean": 1.3}, "hole": {"density_of_states": 3.1, "harmonic_mean": 2.7}}}, "notes_on_the_results": {"notes_with_values_in_HSE06_unless_they_name_another_method": ["N_O–Zr_Hf(0) is never the lowest charge (a negative U), by at least 0.16 eV: +2 and -1 are equal at 1.74 eV from the valence band's edge, though their lowest states and its own aren't all on one kind of site.", "This N_O–Zr_Hf(-1) lies 0.55 eV above the lowest that was found at that charge, which lies on site 1 of O's 2 kinds (4 Hf at a mean 2.20 Å in the crystal). The level between the two charges' lowest states, which needs a change of site, is at 1.57 eV from the valence band's edge."]}, "run_times": ["HSE06 relaxation and search for lower electronic states in our DFT code, 4 runs (144 atoms): 30 to 51 s each on one H100.", "HSE06 in our DFT code: both charges' relaxations, the points of both curves, and the searches for lower electronic states (144 atoms): 244 s on one H100.", "HSE06 relaxation of the perfect supercell, and band edges in the primitive cell, in our DFT code (144 atoms): 19 s on one H200.", "HSE06 electron–phonon couplings with the band edges in our DFT code (144 atoms): 179 s on one H100.", "DD-r²SCAN in our DFT code: both charges' relaxations, the points of both curves, and the searches for lower electronic states (144 atoms): 289 s on one H100.", "DD-r²SCAN relaxation of the perfect supercell, and band edges in the primitive cell, in our DFT code (144 atoms): 17 s on one H200.", "HISS in our DFT code: both charges' relaxations, the points of both curves, and the searches for lower electronic states (144 atoms): 346 s on one H100.", "HISS relaxation of the perfect supercell, and band edges in the primitive cell, in our DFT code (144 atoms): 49 s on one H200.", "r²SCAN in our DFT code: both charges' relaxations, the points of both curves, and the searches for lower electronic states (144 atoms): 1,295 s on 32 vCPUs (AMD EPYC 9755).", "r²SCAN relaxation of the perfect supercell, and band edges in the primitive cell, in our DFT code (144 atoms): 20 s on 32 vCPUs (AMD EPYC)."]}